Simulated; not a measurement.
{"formula": "Cu5PdCl12", "space_group": "P-1", "property": "band gap", "method": {"name": "HSE06, without phonons or spin–orbit coupling", "program": "dft", "known_error": "In our tests on 44 magnetic insulators of 3d metals, HSE06 missed the measured gap, mostly an edge of absorption, by 0.7 eV on average, and was usually too wide."}, "notes": ["The remaining notes are on the crystal's structure and ground state.", "r²SCAN binds monovalent Cu in halides too weakly against divalent Cu and the metal, by 0.3 to 0.5 eV for each Cu atom in our tests against measurement. So it makes the real CuCl, CuBr and CuI unstable, and halides with less Cu too stable.", "A non-collinear magnetic order, of which none was calculated, may be lower.", "r²SCAN+rVV10 can choose the wrong magnetic order, or give one to a crystal that really has none."], "values": {"band_gap_eV": 2.41, "gap_type": null, "least_direct_gap_eV": null, "sizes_of_the_largest_moments_within_atomic_spheres_μB": {"Cu": 0.65, "Cl": 0.15}}, "structure": {"cell": {"a": 6.036, "b": 6.035, "c": 11.569, "alpha": 80.32, "beta": 86.27, "gamma": 69.64}, "sites": [["Cu", "1a", 0, 0, 0], ["Cu", "2i", 0.3323, 0.3333, 0.0004], ["Cu", "2i", 0.3364, 0.8364, 0.4999], ["Pd", "1g", 0, 0.5, 0.5], ["Cl", "2i", 0.0477, 0.2467, 0.1186], ["Cl", "2i", 0.0584, 0.8218, 0.3796], ["Cl", "2i", 0.2818, 0.5186, 0.6204], ["Cl", "2i", 0.2849, 0.0883, 0.8825], ["Cl", "2i", 0.3809, 0.5807, 0.1176], ["Cl", "2i", 0.4169, 0.1256, 0.3722]], "relaxed_in": "r²SCAN+rVV10", "starting_structure": "a calculated one from the Alexandria database"}, "ground_state": {"method": "r²SCAN+rVV10", "program": "dft", "energy_above_hull_meV_per_atom": 9, "band_gap_eV": 0.69, "magnetic_order": "antiferromagnetic"}, "notes_on_the_results": {"notes": ["Whether the gap is direct is left open, since the calculated cell, of 36 atoms, is nearly 6 copies of a smaller one, whose bands it folds together."]}, "run_times": {"this_property": ["HSE06 single point with band energies (36 atoms, 12 k-points, bands at 8 k-points, spin-polarised): 2.5 min on 32 vCPUs (Intel Xeon)."]}}